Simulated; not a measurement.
{"formula": "Nb5Fe", "space_group": "P4/mmm", "property": "magnetic moments under pressure", "method": {"name": "r²SCAN, from cells of slightly less and more volume with the shape and atoms relaxed, at 0 K", "program": "dft", "known_error": "In our tests of r²SCAN on three strongly magnetic metals, the net moment's fall with pressure was within 12% of the measured one in two of them, but three times too small in YFe₂, and in 29 crystals whose d ln m/d ln V was 1 or more, another meta-GGA found no magnetic order in half, and typically differed by a factor of two in the rest."}, "notes": ["The remaining notes are on the crystal's structure and ground state.", "r²SCAN puts the magnetic metals Cr, Fe and Co too low in energy beside many of their compounds, so one that has been made can seem unstable, most of all where that element is among its competing phases.", "r²SCAN can give a metal moments that are too large, or that the real one lacks, and can choose the wrong order."], "caution": "The crystal's structure or ground state is in some doubt; see the notes after the results.", "structure": {"cell": {"a": 3.243, "c": 9.668}, "sites": [["Nb", "1a", 0, 0, 0], ["Nb", "2g", 0, 0, 0.345], ["Nb", "2h", 0.5, 0.5, 0.1718], ["Fe", "1d", 0.5, 0.5, 0.5]], "relaxed_in": "r²SCAN", "starting_structure": "a calculated one from the Alexandria database"}, "values": {"log_moment_slope_with_log_volume": 2.58, "hydrostatic_bulk_modulus_GPa": 168}, "ground_state": {"method": "r²SCAN", "program": "dft", "energy_above_hull_meV_per_atom": 44, "magnetic_order": "antiferromagnetic", "kind_of_order_is_decided_in_this_method": false}, "notes_on_the_results": {"notes": ["With 2% less and more volume (steps of 0.02 in ln V), and the shape and atoms relaxed, in the same magnetic order, the pressure changes by +3.50 and −3.23 GPa, which is a bulk modulus of 168 GPa. Each 1% of volume changes a by 0.34% and c by 0.32%.", "The integral of the spin density's size, which is 0.59 μB per atom, changes by −5.12% when squeezed and by +5.21% when stretched, so d ln m/d ln V is 2.58.", "The remaining notes are on the crystal's structure and ground state.", "The magnetic order is undecided, since the lowest states are too close to rank with confidence."]}, "run_times": {"this_property": ["r²SCAN relaxation in a fixed cell, 5 runs (12 atoms, 484 k-points, spin-polarised): from 21 s (2 steps) to 36 s (3 steps) on 16 vCPUs (AMD EPYC), summing to 2.3 min."]}}